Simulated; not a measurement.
{"formula": "KAgLaCl5", "space_group": "C2/c", "property": "relaxed structure and formation energy", "method": {"name": "r²SCAN+rVV10", "program": "dft"}, "notes": ["A learned potential took the relaxation's first steps, and DFT finished it. No distortion of lower symmetry was looked for, except any that an order of spins or orbitals brings, so the crystal may be unstable against one.", "The hull is built from a list of measured and predicted phases of these elements, in the same method. Most of those were relaxed by a learned potential and then loosely by DFT, which in a few left the potential's cell as it was.", "In our tests the cohesive energies of 22 transition metals missed by 0.4 eV per atom on average, and a compound carries its elements' errors in proportion.", "A label such as Cl1 counts that element's sites, in the structure's order.", "The formation energy is relative to bcc K, fcc Ag, double hcp La and Cl₂ molecules.", "Our list of phases has no other structure of this formula, so none was compared.", "r²SCAN+rVV10 puts Cu's and Ag's filled d levels too high, so such a compound's gap is typically 1 to 2 eV too narrow, and can close."], "structure": {"cell": {"a": 8.555, "b": 12.234, "c": 9.788, "beta": 106.93}, "sites": [["K", "4e", 0, 0.3735, 0.25], ["Ag", "4e", 0, 0.6697, 0.25], ["La", "4a", 0, 0, 0], ["Cl", "4e", 0, 0.1121, 0.25], ["Cl", "8f", 0.1421, 0.1899, 0.6299], ["Cl", "8f", 0.1785, 0.4318, 0.9685]], "relaxed_in": "r²SCAN+rVV10", "before_relaxation": {"source": "a calculated one from the Alexandria database", "space_group": "C2/c", "cell": {"a": 8.978, "b": 12.649, "c": 10.384, "beta": 112.03}, "sites": [["K", "4e", 0, 0.3528, 0.25], ["Ag", "4e", 0, 0.6847, 0.25], ["La", "4a", 0, 0, 0], ["Cl", "4e", 0, 0.0911, 0.25], ["Cl", "8f", 0.1246, 0.1946, 0.6157], ["Cl", "8f", 0.1812, 0.4448, 0.9404]]}}, "values": {"formation_energy_eV_per_atom": -2.085, "energy_above_hull_meV_per_atom": 115, "cohesive_energy_eV_per_atom": 3.94, "band_gap_eV": 4.04, "gap_is_direct": true, "least_direct_gap_eV": 4.04, "density_g_per_cm3": 3.14, "volume_Å3_per_atom": 30.63, "magnetic_order": "none", "dimensions_of_bonding": 3, "is_polar": false, "nearest_neighbours_Å": {"Ag–Cl": 2.56, "La–Cl": 2.76, "K–Cl": 3.04}, "neighbours": {"K": "7 Cl at 3.04 to 3.59 Å [2 more Cl at 4.21 Å]", "Ag": "4 Cl (2 at 2.56 and 2 at 2.58 Å) [AgCl₄ tetrahedron, angles 96 to 122°]", "La": "6 Cl (2 at 2.76, 2 at 2.80 and 2 at 2.81 Å) [LaCl₆ octahedron, angles 83 to 97°]", "Cl1": "2 La at 2.81 Å (121° apart) and 1 K at 3.20 Å", "Cl2": "1 Ag at 2.58 Å, 1 La at 2.76 Å and 1 K at 3.04 Å", "Cl3": "1 Ag at 2.56 Å, 1 La at 2.80 Å and 2 K at 3.27 and 3.59 Å"}, "shortest_distances_of_other_pairs_Å": {"K–Ag": 3.62}, "lowest_mixture_of_other_formulas": [{"formula": "KLaCl4", "space_group": "Pnma", "share_of_atoms": 0.75, "formation_energy_eV_per_atom": -2.708, "structure_is_from": "Alexandria"}, {"formula": "AgCl", "space_group": "Fm-3m", "share_of_atoms": 0.25, "formation_energy_eV_per_atom": -0.673, "structure_is_from": "the Materials Project"}], "energy_above_that_mixture_meV_per_atom": 115}, "notes_on_the_results": {"notes": ["Through its 4 Cl, Ag shares corners with 4 La. Through its 6 Cl, La shares corners with 4 Ag and 2 La (La–Cl–La 121°). That count leaves out K.", "No moments survive from a start with parallel spins.", "The band gap is direct, at Γ."], "on_the_method": {"known_error": "On compounds with a large volume per atom in our tests, it missed measured formation enthalpies by 0.06 eV per atom and volumes by 1.7% on average. Its competing phases and elements may have used any of our builds. Put on one zero, their energies agreed within 0.13 meV per atom in nine of ten, but about one magnetic run in fifty ended in another state."}}, "run_times": {"relaxation_and_ground_state": ["The learned potential PET-MAD, first guess at the structure, which DFT may not use (16 atoms): 17 s on 4 vCPUs (AMD EPYC).", "r²SCAN+rVV10 single point, 2 runs (16 atoms): 8 s (3×3×3 k-mesh, spin-polarised) and 15 s (96 k-points) on 16 vCPUs (Intel Xeon).", "r²SCAN+rVV10 relaxation (16 atoms, 3×3×3 k-mesh, 7 steps): 13 s on 16 vCPUs (Intel Xeon).", "r²SCAN+rVV10 single point with band energies, 2 runs (16 atoms, 3×3×3 k-mesh): 10 s (bands at 14 k-points) and 17 s (bands at 55 k-points) on 16 vCPUs (Intel Xeon).", "Together these used 18 vCPU-minutes."]}}